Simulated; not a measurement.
{"material": "amorphous Co₅₃B₂₆Fe₂₁", "nominal_atomic_percent": {"B": 26.0, "Co": 53.0, "Fe": 21.0}, "how_its_cells_were_made": "The learned potential PET-OMat-S 1.0 cooled 4 melts of about 100 atoms (starting temperature 2400 to 2800 K) at 67 to 76 K/ps, with its pressure corrected to DFT's, to 45% of their starting temperature, and then to 300 K in a few ps. VASP, in r²SCAN at one k-point, with collinear spin from a ferromagnetic start, then relaxed each glass's atoms and volume at 0 K. So fast a quench leaves more disorder than a real glass has, and the composition may really crystallise or unmix.", "cell": "Number 1 of 4. One cell's values scatter about the glass's.", "atoms_in_the_cell": {"B": 26, "Co": 52, "Fe": 21}, "structure": {"method": "A learned potential's quench, relaxed in r²SCAN by VASP.", "cubic_cell_side_angstrom": 9.813, "positions_angstrom": {"B": [[3.73, 7.8, 8.54], [4.6, 3.8, 4.03], [4.95, 5.81, 1.06], [6.97, 8.53, 8.29], [1.24, 4.45, 9.45], [6.94, 1.44, 3.33], [0.15, 7.67, 8.83], [7.42, 5.42, 2.98], [0.7, 2.99, 4.6], [5.44, 5.11, 6.86], [5.25, 1.59, 9.42], [1.65, 5.1, 7.88], [2.24, 0.22, 0.46], [1.31, 7.02, 2.81], [7.56, 4.73, 9.49], [2.98, 8.21, 0.45], [5.37, 0.67, 5.86], [7.62, 0.39, 8.16], [6.63, 7.58, 5.27], [9.21, 5.55, 6.03], [4.2, 9.69, 3.04], [3.98, 6.6, 9.71], [6.77, 8.19, 1.36], [2.6, 6.17, 5.72], [2.67, 0.43, 7.03], [4.17, 2.71, 0.41]], "Co": [[3.35, 1.36, 8.81], [6.78, 3.47, 3.47], [9.55, 4.33, 7.91], [4.79, 3.43, 8.21], [8.19, 7.99, 9.75], [8.42, 4.2, 1.66], [2.41, 9.0, 2.34], [3.04, 1.47, 2.38], [7.76, 9.41, 4.2], [8.94, 2.11, 3.56], [5.8, 3.46, 5.69], [0.22, 8.69, 3.64], [1.38, 1.89, 6.18], [1.15, 0.95, 3.93], [4.28, 9.76, 0.84], [8.11, 6.58, 7.65], [9.15, 8.94, 7.56], [7.19, 1.65, 5.3], [6.14, 9.66, 2.54], [5.58, 7.83, 9.59], [2.67, 5.18, 3.85], [9.09, 6.75, 2.31], [1.12, 3.12, 2.64], [3.12, 0.26, 4.92], [7.91, 1.83, 1.58], [9.61, 2.94, 0.07], [0.64, 0.91, 1.62], [6.21, 1.67, 7.47], [1.1, 5.11, 1.58], [9.04, 0.52, 9.63], [3.91, 1.93, 6.45], [0.87, 6.61, 4.69], [5.21, 8.82, 4.66], [5.49, 1.91, 1.7], [1.04, 1.23, 8.41], [7.2, 4.21, 7.45], [5.33, 5.42, 2.99], [5.0, 1.61, 4.08], [2.33, 3.3, 7.86], [3.65, 3.78, 2.18], [6.99, 6.17, 1.12], [9.25, 0.6, 5.62], [1.2, 4.48, 5.9], [3.64, 4.26, 5.96], [6.62, 0.2, 0.09], [4.79, 6.24, 5.17], [8.69, 7.54, 5.45], [5.87, 4.01, 0.89], [6.96, 7.38, 3.32], [2.79, 2.78, 4.37], [5.74, 5.55, 8.86], [8.74, 1.92, 7.52]], "Fe": [[0.74, 8.14, 0.97], [7.25, 2.62, 9.33], [4.81, 7.75, 2.18], [3.39, 8.08, 6.49], [1.21, 8.98, 5.97], [6.98, 9.28, 6.41], [5.67, 7.3, 7.13], [3.06, 7.62, 4.08], [7.16, 5.52, 5.17], [0.86, 6.79, 7.09], [1.92, 8.91, 8.47], [2.04, 2.62, 0.5], [2.99, 6.42, 1.79], [8.71, 3.41, 5.73], [3.38, 4.62, 9.8], [9.34, 4.75, 3.84], [4.81, 9.57, 7.9], [9.33, 5.84, 9.76], [3.58, 5.86, 7.6], [1.92, 6.58, 9.31], [8.48, 9.32, 1.95]]}}, "density": {"method": "The volume that VASP's r²SCAN gave after the learned potential's quench.", "known_error": "Against 31 measured amorphous metals it was 3% high on average, and its root-mean-square error in a change was 9%.", "g_per_cm3": 7.94}}